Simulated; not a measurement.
{"formula": "BaYCuS3", "space_group": "Cmcm", "property": "quasiparticle band gap", "method": {"name": "G₀W₀ from r²SCAN with the DFT code's correction for the incomplete basis, without phonons or spin–orbit coupling, but for the values that name the coupling", "program": "The DFT code, with the basis correction from", "known_error": "In our tests on 40 compounds of Cu, G₀W₀ from r²SCAN with the basis correction and the self-energy's diagonal alone missed 26 measured band gaps by 0.3 eV on average (by 14% in the median) and by 0.8 at worst, and was too wide in 6 and too narrow in 20. It lay from 0.19 eV below to 0.78 eV above the 14 measured optical gaps, which excitons can lower, and differed from them by 7% in the median. Spin–orbit coupling was included in those tests."}, "notes": ["For the gap with spin–orbit coupling, each band edge is moved as the coupling moves it in r²SCAN.", "Excitons absorb light below this gap: by some tens of meV in a covalent semiconductor, by up to several tenths of an eV in an oxide, and by 1 to 4 eV where molecular ions or separate groups, such as NO₂⁻ or VO₄³⁻, hold them.", "Coordinates of k are in the reciprocal axes of the conventional cell."], "structure": {"cell": {"a": 4.012, "b": 13.524, "c": 10.242}, "sites": [["Ba", "4c", 0, 0.256, 0.25], ["Y", "4a", 0, 0, 0], ["Cu", "4c", 0, 0.5322, 0.25], ["S", "4c", 0, 0.9347, 0.25], ["S", "8f", 0, 0.3687, 0.5644]], "relaxed_in": "r²SCAN", "starting_structure": "a calculated one from the Materials Project"}, "values": {"band_gap_eV": 2.47, "gap_type": "indirect", "valence_top_at": "Γ", "conduction_bottom_at": "zone-boundary point k = (0, 1, 0)", "least_direct_gap_eV": 2.65, "least_direct_gap_at": "zone-boundary point k = (0, 1, 0)", "numerical_error_eV": 0.25, "quasiparticle_weight_at_valence_top": 0.73, "quasiparticle_weight_at_conduction_bottom": 0.8, "gap_between_the_same_states_in_r²SCAN_eV": 1.41, "gap_between_the_same_states_with_bare_exchange_eV": 9.8, "band_gap_with_spin_orbit_eV": 2.47, "least_direct_gap_with_spin_orbit_eV": 2.65}, "ground_state": {"method": "r²SCAN", "program": "dft", "energy_above_hull_meV_per_atom": 0, "band_gap_eV": 1.41, "magnetic_order": "none"}, "notes_on_the_results": {"notes": ["On 48 k-points, with the screening and the empty bands cut off at 100 eV, G₀W₀'s gap is an unconverged 1.99 eV between the final edge states. Extrapolating the mesh, from 24 and 48 points, changes that by +0.01 eV. The DFT code's own correction for the incomplete basis, taken from two further runs on that finer mesh, one without it and one with it and with the program's own choice of bands and screening cutoff, changes it by +0.47 eV. The numerical error is about ±0.25 eV, mostly from the basis. The basis's share of that error isn't measured for this crystal, but is taken as 40% of the correction, and at least 0.25 eV.", "The compact d levels of Cu converge very slowly with the basis in GW, so where they form a band edge, the gap rests on the DFT code's correction for that basis, and may be off by a few tenths of an eV.", "Spin–orbit coupling changes r²SCAN's gap by under 0.02 eV.", "As is usual, this G₀W₀ takes only the self-energy's diagonal, and linearises the quasiparticle equation. The weights Z are from the runs without the basis correction.", "The DFT code gives the quasiparticle levels and their correction for the basis, and our own scripts extrapolate them in k-points and interpolate them onto a denser mesh of k-points."]}, "run_times": {"this_property": ["G₀W₀@r²SCAN quasiparticle energies with their ground state, 2 runs (12 atoms, 689 bands, 100 eV screening cutoff): 26 s (24 k-points) and 38 s (48 k-points) on 16 vCPUs (AMD EPYC).", "r²SCAN single point with band energies (12 atoms, 48 k-points, bands at 11 k-points): 10 s on 4 vCPUs (AMD EPYC).", "G₀W₀@r²SCAN quasiparticle energies without the basis correction, with their ground state (12 atoms, 48 k-points, 689 bands, 100 eV screening cutoff): 2.0 min on 4 vCPUs (Intel Xeon).", "G₀W₀@r²SCAN quasiparticle energies with the basis correction, with their ground state (12 atoms, 48 k-points, 402 bands, 100 eV screening cutoff): 1.7 min on 4 vCPUs (Intel Xeon).", "r²SCAN+SOC single point with band energies (12 atoms, 48 k-points, with a search for the band edges over many further k-points): 17 s on 16 vCPUs (AMD EPYC).", "Together these used 37 vCPU-minutes."]}}